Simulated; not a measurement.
{"formula": "Mg2WRh5B2", "space_group": "P4/mbm", "property": "Bader charges", "method": {"name": "r²SCAN, with Bader's analysis of the density", "program": "our DFT code", "known_error": "In our tests on over 100 crystals, our DFT code's and VASP's mean charges of an element differed by 0.01 e in the median, and by about 0.3 e at most, in perchlorates, where our DFT code's match a calculation with all the electrons."}, "notes": ["Sites are numbered by element in the order of the structure's list, and are given only where an element's atoms differ by 0.05 e or more.", "A Bader charge is not an oxidation state: in a salt it's usually smaller, and in an alloy it also counts how the atoms share the space.", "Our own script averages the atoms' charges, and gives any maximum of the density on a bond between two like atoms of a non-metal or metalloid to those atoms.", "Electrons between the atoms, as in an electride, count as an atom's unless the density has a maximum there.", "The values leave out spin–orbit coupling."], "values": {"mean_charges_e": {"Mg": 1.64, "W": 0.74, "Rh": -0.79, "B": -0.04}, "charges_of_unlike_sites_e": {"Rh1": -0.67, "Rh2": -0.82}, "mean_basin_volumes_Å3": {"Mg": 5.4, "W": 14.8, "Rh": 18.2, "B": 7.3}}, "structure": {"cell": {"a": 9.55, "c": 2.882}, "sites": [["Mg", "4g", 0.1775, 0.6775, 0], ["W", "2a", 0, 0, 0], ["Rh", "2c", 0, 0.5, 0.5], ["Rh", "8j", 0.0715, 0.2208, 0.5], ["B", "4g", 0.3793, 0.8793, 0]], "relaxed_in": "r²SCAN", "starting_structure": "a calculated one from the Alexandria database"}, "ground_state": {"method": "r²SCAN", "program": "our DFT code", "energy_above_hull_meV_per_atom": 34, "magnetic_order": "none"}, "run_times": {"this_property": ["Our DFT code, r²SCAN single point with Bader charges (20 atoms, 324 k-points): 27 s on 16 vCPUs (Intel Xeon)."]}}